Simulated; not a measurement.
{"material": "amorphous Ge₉Se₈₃S₈", "nominal_atomic_percent": {"Ge": 9.0, "S": 8.0, "Se": 83.0}, "how_its_cells_were_made": "A learned potential (a NEP) cooled 6 melts of about 100 atoms (starting temperature 1200 K) at 0.7 K/ps, under 0.3 GPa, and another, PET-MAD, annealed them. VASP, in r²SCAN+rVV10 without spin, then relaxed each glass's atoms and volume at 0 K. The melts were cooled under a load, which was chosen to bring six trial glasses near their measured densities. So fast a quench leaves more disorder than a real glass has, and the composition may really crystallise or unmix.", "cell": "Number 4 of 6. One cell's values scatter about the glass's.", "atoms_in_the_cell": {"Ge": 9, "S": 8, "Se": 83}, "structure": {"method": "A learned potential's quench, last relaxed in r²SCAN+rVV10 by our DFT code.", "cubic_cell_side_angstrom": 14.691, "positions_angstrom": {"Ge": [[12.46, 3.02, 10.12], [11.78, 0.16, 12.2], [11.83, 2.38, 0.21], [11.76, 9.88, 9.38], [14.35, 3.83, 7.27], [12.33, 14.32, 2.32], [4.68, 7.86, 4.48], [12.71, 4.95, 12.49], [10.9, 11.78, 3.93]], "S": [[3.11, 4.03, 12.32], [12.08, 12.67, 12.47], [13.16, 1.24, 13.55], [6.7, 11.89, 10.96], [3.46, 5.51, 8.76], [7.78, 11.63, 2.54], [10.97, 4.18, 11.31], [12.25, 3.5, 7.96]], "Se": [[3.79, 7.69, 2.22], [7.28, 13.35, 1.3], [8.73, 2.08, 7.99], [9.52, 0.88, 12.51], [12.31, 4.69, 0.11], [11.17, 11.36, 1.62], [14.64, 6.21, 7.35], [12.43, 2.0, 2.45], [12.01, 5.35, 4.61], [3.09, 9.23, 11.56], [0.44, 4.8, 1.84], [6.47, 2.84, 13.32], [8.51, 9.77, 6.83], [14.18, 2.92, 5.09], [2.91, 7.55, 6.05], [1.23, 14.29, 9.85], [8.6, 12.23, 4.51], [6.08, 0.73, 12.44], [5.15, 4.62, 9.9], [12.12, 13.69, 4.6], [5.73, 10.08, 13.8], [9.98, 12.19, 11.75], [4.15, 0.7, 11.09], [6.42, 5.03, 7.86], [10.48, 13.57, 1.02], [11.1, 7.93, 8.11], [9.94, 1.7, 6.03], [1.41, 2.64, 8.35], [1.63, 9.47, 5.53], [4.67, 10.78, 1.1], [4.96, 14.47, 4.89], [2.23, 14.26, 13.59], [7.77, 2.95, 3.19], [5.31, 6.06, 1.39], [8.81, 7.91, 8.36], [8.49, 1.03, 4.31], [14.3, 13.22, 1.54], [7.22, 6.66, 2.57], [1.73, 2.73, 4.33], [9.57, 1.67, 0.03], [2.28, 4.8, 3.41], [8.05, 10.03, 14.27], [14.18, 8.48, 2.39], [0.6, 13.62, 12.07], [8.73, 7.82, 0.03], [8.63, 4.45, 8.18], [14.41, 3.83, 11.22], [6.69, 9.71, 10.51], [11.81, 12.13, 8.54], [1.31, 13.76, 4.99], [5.0, 1.1, 8.93], [5.64, 10.01, 4.52], [2.99, 3.98, 7.24], [7.7, 3.81, 11.5], [0.5, 6.93, 0.93], [6.37, 6.21, 4.75], [9.32, 6.91, 12.64], [7.31, 6.1, 11.67], [6.22, 10.2, 6.8], [11.91, 9.87, 4.88], [1.53, 1.66, 14.54], [14.07, 9.4, 9.81], [5.48, 3.07, 3.79], [4.89, 13.12, 1.09], [10.29, 9.92, 11.29], [7.4, 12.98, 9.18], [1.34, 9.72, 3.23], [1.98, 5.87, 12.71], [4.58, 1.13, 2.89], [13.18, 7.25, 12.51], [4.55, 9.09, 9.73], [5.4, 13.61, 8.13], [10.56, 8.44, 3.5], [0.99, 14.62, 2.81], [3.41, 2.99, 14.27], [13.89, 7.12, 10.2], [1.06, 12.25, 8.73], [12.17, 0.68, 9.94], [10.07, 6.7, 4.94], [3.58, 7.57, 13.14], [13.83, 6.68, 5.15], [3.43, 12.74, 4.75], [13.83, 12.33, 7.35]]}}, "density": {"method": "The volume that VASP's r²SCAN+rVV10 gave after the learned potential's quench.", "known_error": "It was about 4% under the measured density in 32 chalcogenide glasses and films.", "g_per_cm3": 3.91}, "thermal_conductivity": {"method": "Calculated by the harmonic theory of Allen and Feldman, in r²SCAN+rVV10 without spin, by our plane-wave PAW DFT code. That relaxed the cell's atoms again at its volume, to 0.003 eV/Å, and found its force constants by perturbation theory, at 300 eV and Γ. They were interpolated to 4×4×4 wavevectors, with the long-ranged forces of the Born charges. A mode's diffusivity sums its couplings to the others by the heat flux, and we gave that sum's delta function a Gaussian's standard deviation of 0.37 meV, which is four spacings of the lower half of the modes. The modes have Bose–Einstein statistics, and the structure is frozen at every temperature. Anharmonicity, the long free paths of sound waves, any electrons' heat and a film's interfaces are left out.", "known_error": "It usually reads low, and it failed its check on changes. For about 35 chalcogenide glasses and films at room temperature, it gave a median of about 0.75 of the measured value, and 0.6 to 1.15 for eight in ten. Most bulk selenides read about 0.7, as did Ge₂Sb₂Te₅, the best-measured film, while one laboratory's films and two Te-rich glasses mostly read high. It followed the changes among bulk Ge–Ga–Se glasses, but among like tellurides it did worse than assuming none. Other temperatures are unchecked, and many such glasses soften or crystallise below 600 K.", "at_300_k_w_per_m_k": 0.121, "along_x_y_and_z_at_300_k_w_per_m_k": [0.122, 0.133, 0.11], "by_temperature_w_per_m_k": {"100 K": 0.112, "150 K": 0.117, "200 K": 0.12, "250 K": 0.121, "300 K": 0.121, "400 K": 0.122, "500 K": 0.122, "600 K": 0.122}}, "dielectric_response": {"method": "Perturbation theory in r²SCAN+rVV10 by our DFT code, on one shifted k-point, with the ions' part from the harmonic modes at Γ. One soft mode can dominate that part in a cell.", "known_error": "These weren't checked against measurements, and defect levels in a quenched cell's gap can inflate them. In 99 chalcogenide cells the electronic constant was a median 6% above that of a method in VASP, and the static one 9%.", "electronic_dielectric_constant": 6.22, "static_dielectric_constant": 7.34, "mean_born_charges_e": {"Ge": 2.34, "S": -0.76, "Se": -0.18}}, "run_times": ["r²SCAN+rVV10 relaxation, perturbation theory with a field and Allen–Feldman sums in our DFT code (100 atoms): 1,447 s on 16 vCPUs (AMD EPYC)."]}